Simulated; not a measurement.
{"molecule": "Si(OMe)3(OCH2CF3)", "what": "How trimethoxy(2,2,2-trifluoroethoxy)silane ionises, takes up an electron and breaks into ions, in the gas", "formula": "C5H11F3O4Si", "ligands": {"OMe": "methoxo", "OCH2CF3": "2,2,2-trifluoroethoxo"}, "about": "Each species is calculated as one molecule in vacuum, in its lowest form found. Molecules are chosen to fill series, and some have never been made.", "series": ["The ions of Si(OCH2CF3)X3, in the gas", "The ions of Si(OMe)3X, in the gas", "Ions by the loss of X from Si(OCH2CF3)X3, in the gas", "Ions by the loss of OMe from Si(OMe)3X, in the gas", "Ions by the loss of OCH2CF3 from Si(OCH2CF3)X3, in the gas", "Ions by the loss of X from Si(OMe)3X, in the gas"], "method": {"program": "PySCF 2.15.1, with density fitting. Our own code converges most of its orbitals, by direct minimisation, moves the atoms, and does some of its sums in a faster order.", "structures": "Relaxed in ωB97X-D3(BJ) and def2-TZVP (def2-SVP on C and H past 12 atoms), with core potentials beyond Kr, and with diffuse s and p functions for an anion. Differences of its forces gave the harmonic vibrations. Hirshfeld's charges and spins rest on spherical, spin-restricted Hartree–Fock atoms in their ground configurations, with fractional fillings.", "search": "A neutral's shapes, conformers and spins were searched with the learned potential OrbMol-v2, and then with DFT. Each ion was relaxed in its likely spins, first in def2-SVP, from the neutral's structure, from forms that the potential proposed and, with up to 8 atoms, from stretched and bent ones. It's the lowest form that any start reached, even if its bonds changed. Other isomers weren't searched for, and may lie lower.", "energies": "Differences of single points on those structures, with all electrons and scalar relativity (X2C), in x2c-TZVPPall with diffuse s, p and d functions (on H, x2c-TZVPall with a diffuse s). Each electronic state is the lowest found in ωB97X-D3(BJ), and the other methods start from it. Open shells are unrestricted, and so is a singlet where that was found to lower it. The main method is ωB97M-V, whose VV10 term is added after convergence, and B2GP-PLYP is a double hybrid. Each species has the spin that is lowest in ωB97M-V, unless all three other functionals put another lower. PBE0, and r²SCAN more so, tend to spread a hole or an extra electron too widely, which makes such ions too stable. An anion counts only if it holds its electron, in ωB97M-V and at its own structure, since the energy of one that doesn't depends on the basis.", "shared_terms": "Every method's value includes the same spin–orbit shift, from two-component X2C with Boettger's screening, in a split-valence basis, with 30% exact and 70% non-collinear Slater exchange, whose spin part is scaled where a transition metal's spin would otherwise change. In tests that scaling itself lowered a state by up to 0.14 eV (2% of an ionisation energy), and which states had it isn't recorded. The shift can also miss much of a degenerate level's lowering, which matters most in small radicals of heavy metals. Adiabatic values and thresholds are for 0 K, with the same unscaled zero-point energies. Vertical ones have none. An affinity is positive where the anion lies below the neutral.", "neutrals_whose_search_was_refined_in_PBE0-D3(BJ)_in_dft": ["Si(OMe)3(OCH2CF3)", "OCH3", "Si(OMe)3", "OCH2CF3"]}, "checks_against_measurements": ["On 58 measured vertical ionisation energies of main-group molecules (all closed-shell, and mostly halides, hydrides and organics), ωB97M-V is off by a mean of 0.14 eV (1.3%), which passes the limit of 3% that was set beforehand, as do its trends. It had no case like this one, so this counts as unchecked.", "On 34 measured adiabatic ionisation energies of main-group molecules (mostly small hydrides, halides and alkyls, and none of Ga, In, Sn or Zn), ωB97M-V is off by a mean of 0.16 eV (1.6%), which passes the limit of 3% that was set beforehand, as do its trends. It had no case like this one, so this counts as unchecked.", "On 16 measured thresholds of dissociative ionisation (of halomethanes, three hydrides and three carbonyls), ωB97M-V is off by a mean of 0.25 eV (2.1%), which passes the limit of 3% that was set beforehand, as do its trends. It had no case like this one, so this counts as unchecked.", "Vertical affinities and the other thresholds have no check of their own."], "check_of_the_search": "120 of these molecules, of up to 25 atoms, were drawn at random and calculated again from other starts, with twice the search. Of 63 main-group ones, 59 kept their ionisation energies and adiabatic affinity within 0.05 eV (about 0.5% of an ionisation energy), and in 1 a value changed by over 0.2 eV or only one search found the ion. Of 57 with a transition metal, 54 kept their ionisation energies and adiabatic affinity within 0.05 eV (about 0.5% of an ionisation energy), and in none a value changed by over 0.2 eV or only one search found the ion.", "check_in_a_second_code": "Psi4 1.11 repeated ωB97M-V's single points for 56 small molecules drawn at random, from its own first guess and with no search for the electronic state. Of 99 adiabatic ionisation energies and affinities, 88 agree within 0.02 eV (about 0.2% of an ionisation energy, or 1% of an affinity), and 9 differ by over 0.1 eV. In 8 of those Psi4's total energies are the higher, as they would be if it stopped in a higher state. The median difference is 0.3 meV. ", "ionisation": {"vertical_ionisation_energy": {"eV": {"ωB97M-V": 10.69, "PBE0-D3(BJ)": 10.13, "r²SCAN-D4": 9.63, "B2GP-PLYP-D3(BJ)": 10.67}, "agreement": "They agree on its sign, and span 1.06 eV (10% of ωB97M-V's).", "of_which_eV": {"spin–orbit": 0.0}}, "adiabatic_ionisation_energy": {"eV": {"ωB97M-V": 9.75, "PBE0-D3(BJ)": 9.5, "r²SCAN-D4": 9.22, "B2GP-PLYP-D3(BJ)": 9.85}, "agreement": "They agree on its sign, and span 0.63 eV (6% of ωB97M-V's).", "of_which_eV": {"zero-point": -0.08, "spin–orbit": 0.0}}, "the_ion's_relaxation_from_the_neutral's_structure_in_ωB97M-V_eV": -0.86, "the_orbital_that_is_emptied_in_ωB97M-V": {"percent_on": {"O 2p": 76, "H 1s": 14, "C 2p": 7}, "rms_radius_Å": 2.1, "without_that_electron_it_is_a": "doublet"}}, "attachment": {"notes": ["At the neutral's structure, Si(OMe)3(OCH2CF3)⁻ isn't bound in these calculations, so no vertical affinity is given.", "No form of Si(OMe)3(OCH2CF3)⁻ was found that holds its electron and lies less than 1 eV above Si(OMe)3(OCH2CF3), in ωB97X-D3(BJ) and without zero-point energy."]}, "breaking": {"a_threshold_is": "The least energy that an electron has to bring, for two parts at rest in their lowest forms. An ion can appear later than that, since no barrier or rate of breaking is calculated, and attachment happens only at the molecule's resonances, which aren't calculated either. A negative threshold means that the step gives out energy. To break a bond into neutrals or an ion pair, an electron usually has to excite the molecule first, which can take several eV more than the energy given. Only the breaks that are listed were calculated, and another, such as one within a ligand or the loss of H2 or HX, may need less.", "breaks": [{"parts": [{"species": "Si(OMe)2(OCH2CF3)", "name": "dimethoxo(2,2,2-trifluoroethoxo)silicon", "spins": {"Si(OMe)2(OCH2CF3)": "doublet"}, "notes": ["Its ions weren't calculated here."]}, {"species": "OCH3", "name": "methoxy radical", "spins": {"OCH3": "doublet", "OCH3⁺": "singlet", "OCH3⁻": "singlet"}, "in_ωB97M-V_eV": {"adiabatic ionisation energy, to OCH3⁺ (rearranged)": 7.17, "adiabatic electron affinity": 1.46}, "notes": ["OCH3⁺ has 1 stretched or broken C–H bond (1.89 Å) and 1 new O–H contact at a bonding distance (0.98 Å).", "In the search's def2-SVP, the lowest form with the neutral's bonds is a triplet 3.5 eV higher, which may not be a minimum."]}], "thresholds": [{"bond dissociation energy at 0 K": "Si(OMe)3(OCH2CF3) → Si(OMe)2(OCH2CF3) + OCH3", "eV": {"ωB97M-V": 5.37, "PBE0-D3(BJ)": 5.04, "r²SCAN-D4": 4.98, "B2GP-PLYP-D3(BJ)": 5.34}, "agreement": "They agree on its sign, and span 0.39 eV (7% of ωB97M-V's).", "of_which_eV": {"zero-point": -0.2, "spin–orbit": 0.0}}, {"dissociative ionisation": "e⁻ + Si(OMe)3(OCH2CF3) → Si(OMe)2(OCH2CF3) + OCH3⁺ (rearranged) + 2 e⁻", "eV": {"ωB97M-V": 12.55, "PBE0-D3(BJ)": 12.41, "r²SCAN-D4": 12.43, "B2GP-PLYP-D3(BJ)": 12.51}, "agreement": "They agree on its sign, and span 0.14 eV (1% of ωB97M-V's).", "of_which_eV": {"zero-point": -0.09, "spin–orbit": 0.0}, "dissociation_energy_of_Si(OMe)3(OCH2CF3)⁺_into_these_in_ωB97M-V_eV": 2.8}, {"dissociative attachment": "e⁻ + Si(OMe)3(OCH2CF3) → Si(OMe)2(OCH2CF3) + OCH3⁻", "eV": {"ωB97M-V": 3.91, "PBE0-D3(BJ)": 3.67, "r²SCAN-D4": 3.6, "B2GP-PLYP-D3(BJ)": 3.84}, "agreement": "They agree on its sign, and span 0.31 eV (8% of ωB97M-V's).", "of_which_eV": {"zero-point": -0.23, "spin–orbit": 0.0}}]}, {"parts": [{"species": "Si(OMe)3", "name": "trimethoxosilicon", "spins": {"Si(OMe)3": "doublet", "Si(OMe)3⁺": "singlet", "Si(OMe)3⁻": "singlet"}, "in_ωB97M-V_eV": {"adiabatic ionisation energy": 5.95, "adiabatic electron affinity": 1.53}}, {"species": "OCH2CF3", "name": "2,2,2-trifluoroethoxyl radical", "spins": {"OCH2CF3": "doublet", "OCH2CF3⁺": "singlet", "OCH2CF3⁻": "singlet"}, "in_ωB97M-V_eV": {"adiabatic ionisation energy, to OCH2CF3⁺ (rearranged)": 7.79, "adiabatic electron affinity": 2.45}, "notes": ["OCH2CF3⁺ has 1 stretched or broken C–C bond (2.43 Å) and 1 new O–C contact at a bonding distance (1.54 Å).", "In the search's def2-SVP, the lowest form with the neutral's bonds is a triplet 3.2 eV higher, which may not be a minimum."]}], "thresholds": [{"bond dissociation energy at 0 K": "Si(OMe)3(OCH2CF3) → Si(OMe)3 + OCH2CF3", "eV": {"ωB97M-V": 5.48, "PBE0-D3(BJ)": 5.12, "r²SCAN-D4": 5.07, "B2GP-PLYP-D3(BJ)": 5.43}, "agreement": "They agree on its sign, and span 0.41 eV (7% of ωB97M-V's).", "of_which_eV": {"zero-point": -0.2, "spin–orbit": 0.0}}, {"dissociative ionisation": "e⁻ + Si(OMe)3(OCH2CF3) → Si(OMe)3⁺ + OCH2CF3 + 2 e⁻", "eV": {"ωB97M-V": 11.43, "PBE0-D3(BJ)": 11.29, "r²SCAN-D4": 11.29, "B2GP-PLYP-D3(BJ)": 11.41}, "agreement": "They agree on its sign, and span 0.14 eV (1% of ωB97M-V's).", "of_which_eV": {"zero-point": -0.14, "spin–orbit": 0.0}, "dissociation_energy_of_Si(OMe)3(OCH2CF3)⁺_into_these_in_ωB97M-V_eV": 1.68}, {"dissociative ionisation": "e⁻ + Si(OMe)3(OCH2CF3) → Si(OMe)3 + OCH2CF3⁺ (rearranged) + 2 e⁻", "eV": {"ωB97M-V": 13.27, "PBE0-D3(BJ)": 13.08, "r²SCAN-D4": 13.02, "B2GP-PLYP-D3(BJ)": 13.23}, "agreement": "They agree on its sign, and span 0.25 eV (2% of ωB97M-V's).", "of_which_eV": {"zero-point": -0.13, "spin–orbit": 0.0}, "dissociation_energy_of_Si(OMe)3(OCH2CF3)⁺_into_these_in_ωB97M-V_eV": 3.52}, {"dissociative attachment": "e⁻ + Si(OMe)3(OCH2CF3) → Si(OMe)3⁻ + OCH2CF3", "eV": {"ωB97M-V": 3.94, "PBE0-D3(BJ)": 3.82, "r²SCAN-D4": 3.85, "B2GP-PLYP-D3(BJ)": 4.14}, "agreement": "They agree on its sign, and span 0.32 eV (8% of ωB97M-V's).", "of_which_eV": {"zero-point": -0.27, "spin–orbit": 0.0}}, {"dissociative attachment": "e⁻ + Si(OMe)3(OCH2CF3) → Si(OMe)3 + OCH2CF3⁻", "eV": {"ωB97M-V": 3.02, "PBE0-D3(BJ)": 2.79, "r²SCAN-D4": 2.71, "B2GP-PLYP-D3(BJ)": 2.94}, "agreement": "They agree on its sign, and span 0.31 eV (10% of ωB97M-V's).", "of_which_eV": {"zero-point": -0.21, "spin–orbit": 0.0}}, {"ion pair": "e⁻ + Si(OMe)3(OCH2CF3) → Si(OMe)3⁺ + OCH2CF3⁻ + e⁻", "eV": {"ωB97M-V": 8.97, "PBE0-D3(BJ)": 8.96, "r²SCAN-D4": 8.92, "B2GP-PLYP-D3(BJ)": 8.92}, "agreement": "They agree on its sign, and span 0.05 eV (1% of ωB97M-V's).", "of_which_eV": {"zero-point": -0.15, "spin–orbit": 0.0}}]}], "notes": ["Some or all of the channels that give an ion of Si(OMe)2(OCH2CF3) are missing here, and they may need much less than those given."]}, "structures": [{"species": "Si(OMe)3(OCH2CF3)", "spin": "singlet", "in_ωB97X-D3(BJ)": {"parts": [{"part": "Si", "count": 1, "Hirshfeld_charge_e": 0.55}, {"part": "OMe", "count": 3, "distances_Å": {"Si–O": 1.627}, "Hirshfeld_charge_e": -0.13}, {"part": "OCH2CF3", "count": 1, "distances_Å": {"Si–O": 1.641}, "Hirshfeld_charge_e": -0.16}], "angles_degrees": {"O–Si–O": [106, 108, 114, 115]}, "zero_point_energy_eV": 4.871, "atoms_Å": "Si 0.000 0.000 0.000; C -2.437 -0.682 0.872; O -1.430 0.308 0.713; H -2.061 -1.537 1.456; H -3.285 -0.227 1.404; H -2.790 -1.049 -0.107; C 1.785 -1.988 0.197; O 0.589 -1.365 0.647; H 1.922 -2.918 0.768; H 1.722 -2.231 -0.876; H 2.657 -1.337 0.369; C -0.404 0.860 -2.501; O -0.072 -0.197 -1.611; H 0.341 1.670 -2.445; H -0.418 0.456 -3.524; H -1.399 1.276 -2.270; F 2.482 2.509 3.256; C 2.401 1.833 2.090; F 2.693 0.543 2.348; F 3.359 2.307 1.275; C 1.009 1.995 1.495; O 0.924 1.331 0.264; H 0.839 3.074 1.353; H 0.282 1.621 2.234"}}, {"species": "Si(OMe)3(OCH2CF3)⁺", "spin": "doublet", "⟨S²⟩_in_ωB97M-V": 0.75, "starts_relaxed": {"by the learned potential": 40, "by DFT": 3}, "in_ωB97X-D3(BJ)": {"parts": [{"part": "Si", "count": 1, "Hirshfeld_charge_e": 0.6, "Hirshfeld_spin": 0.01}, {"part": "OMe", "count": 1, "distances_Å": {"Si–O": 1.58}, "Hirshfeld_charge_e": -0.01, "Hirshfeld_spin": 0.03}, {"part": "OMe", "count": 1, "distances_Å": {"Si–O": 1.59}, "Hirshfeld_charge_e": -0.01, "Hirshfeld_spin": 0.1}, {"part": "OMe", "count": 1, "distances_Å": {"Si–O": 1.778}, "Hirshfeld_charge_e": 0.41, "Hirshfeld_spin": 0.86}, {"part": "OCH2CF3", "count": 1, "distances_Å": {"Si–O": 1.609}, "Hirshfeld_charge_e": 0.0, "Hirshfeld_spin": 0.0}], "angles_degrees": {"O–Si–O": [96, 101, 104, 114, 118, 119]}, "zero_point_energy_eV": 4.787, "atoms_Å": "Si 0.000 0.000 0.000; C -2.211 -0.929 1.346; O -1.338 0.097 0.834; H -1.778 -1.927 1.185; H -2.348 -0.750 2.420; H -3.178 -0.849 0.831; C 2.100 -1.804 -0.003; O 0.720 -1.414 -0.103; H 2.264 -2.237 0.993; H 2.291 -2.564 -0.772; H 2.764 -0.939 -0.145; C -0.056 0.831 -2.714; O -0.547 0.041 -1.692; H 0.770 1.486 -2.409; H 0.176 0.162 -3.570; H -0.935 1.413 -3.086; F 2.130 1.997 3.364; C 1.999 1.339 2.217; F 1.398 0.143 2.472; F 3.216 1.066 1.726; C 1.149 2.125 1.226; O 0.906 1.327 0.074; H 1.694 3.027 0.918; H 0.207 2.407 1.719"}}], "run_times": ["ωB97X-D3(BJ) relaxations of a neutral species, with its vibrations, and its single points in four functionals and with spin–orbit coupling, and its ions at that structure, its Hartree–Fock orbitals and its dipole in small fields, in PySCF (24 atoms): 1,639 s on 16 vCPUs (AMD EPYC).", "search over the ions' shapes, conformers and spins, with the learned potential OrbMol-v2, 4 runs (5 to 24 atoms): 34 to 266 s each on 4 vCPUs (AMD EPYC).", "ωB97X-D3(BJ) relaxations of a cation, with its vibrations, and its single points in four functionals and with spin–orbit coupling, in PySCF (24 atoms): 2,667 s on 16 vCPUs (AMD EPYC).", "ωB97X-D3(BJ) relaxations of an anion, in PySCF (24 atoms): 1,471 s on 16 vCPUs (Intel Xeon).", "search over shapes, conformers and spins, with the learned potential OrbMol-v2 (19 atoms): 86 s on 4 vCPUs (AMD EPYC).", "ωB97X-D3(BJ) relaxations of a neutral species, with its vibrations, and its single points in four functionals and with spin–orbit coupling, in PySCF (19 atoms): 1,929 s on 8 vCPUs (AMD EPYC).", "ωB97X-D3(BJ) relaxations of a neutral species, with its vibrations, and its single points in four functionals and with spin–orbit coupling, and its ions at that structure, its Hartree–Fock orbitals and its dipole in small fields, in PySCF, 2 runs (5 to 8 atoms): 64 to 949 s each on 4 vCPUs (AMD EPYC).", "ωB97X-D3(BJ) relaxations of a cation, with its vibrations, and its single points in four functionals and with spin–orbit coupling, in PySCF, 2 runs (5 to 8 atoms): 71 to 847 s each on 4 vCPUs (AMD EPYC).", "ωB97X-D3(BJ) relaxations of an anion, with its vibrations, and its single points in four functionals and with spin–orbit coupling, in PySCF, 2 runs (5 to 8 atoms): 70 to 713 s each on 4 vCPUs (AMD EPYC).", "ωB97X-D3(BJ) relaxations of a neutral species, with its vibrations, and its single points in four functionals and with spin–orbit coupling, and its ions at that structure, its Hartree–Fock orbitals and its dipole in small fields, in PySCF (16 atoms): 677 s on 8 vCPUs (Intel Xeon).", "ωB97X-D3(BJ) relaxations of a cation, with its vibrations, and its single points in four functionals and with spin–orbit coupling, in PySCF (16 atoms): 380 s on 8 vCPUs (AMD EPYC).", "ωB97X-D3(BJ) relaxations of an anion, with its vibrations, and its single points in four functionals and with spin–orbit coupling, in PySCF (16 atoms): 639 s on 8 vCPUs (AMD EPYC)."]}